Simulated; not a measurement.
{"film": "amorphous In–Ga–Zn oxide (In:Ga:Zn = 1:3:2)", "defect": "one added H", "method": "Plane-wave PAW DFT in VASP 6.6.1, with the potentials In_d, Ga_d_GW, Zn, O and H, at 450 eV, in a periodic amorphous cell of about 72 metal atoms, made self-consistent at the one k-point (¼, ¼, ¼). Each run begins with a rough one in PBEsol, which in a charged cell gives a BRMIX warning, as it starts from neutral atoms. Every run is a single point at a structure that r²SCAN relaxed in our DFT code, in a cell that a learned potential had quenched. A defect's structure is a minimum from a search about one site. It needn't be the lowest there, nor its charge the stable one. The cell has one defect for about 100 O, and a uniform background cancels any charge. Its O are matched to the perfect film's by the least movement, which also names any vacant site, and a distance from the defect is from the nearest of that site and its H. r²SCAN and LAK are meta-GGAs, and HSE06 is a screened hybrid. A shift is a core electron's binding energy, as XPS sees it, less its element's mean in the perfect cell. An initial-state shift has no hole, and is that of the depth of r²SCAN's 1s level, for the metals too. A shift with the hole comes from the cost in total energy of taking an electron from one atom's O 1s, In 3d, Ga 2p or Zn 2p shell and out of the cell, while the valence electrons relax, without spin, and the atoms and the other core electrons are held. That cost less the 1s level's depth is set against its mean over eight O, or two atoms of that metal, drawn at random from the perfect cell, and the difference is added to the initial-state shift. A defect's cell is aligned with the perfect one on the levels of the half of the atoms that lie furthest from the defect. The atoms described are any hydroxyl's O, the nearest metal to any H on metal and, where electrons are trapped, the nearby metal or pair of metals whose spheres gain most s electrons in r²SCAN. Beside an H, those must also match the metals that hold the electrons in our DFT code. If that leaves no O or no metal, the most changed one is added, which is that within 4 Å whose 1s level the defect moves most, up or down. In, Ga and Zn count as bonded to O within 2.65, 2.35 and 2.5 Å, and to H within 2.45, 2.2 and 2.25, and H to O within 1.3. Sites with no such form, which can be most of them, give no value. Two sites that lead to one form count once, and a quantity is over those that have it in all its methods.", "film's_making": "The film is modelled by 8 cubic, periodic and stoichiometric cells of 168 atoms, with no surface and no hydrogen of their own. A learned potential cooled each from a melt, at 10 K/ps from 1,900 to 700 K, at no pressure. r²SCAN relaxed the cells to zero pressure, though a cube keeps a shear stress of about 1 GPa, and aged them: it put a vacancy (neutral, and +2) or a proton at each O, or a hydride beside each metal atom, relaxed, undid that and relaxed again, and kept any form that was over 0.04 eV lower with no O–O or metal–metal bond. A wider search can still find lower ones. A sputtered or ALD film isn't made so, and its structure may differ.", "known_errors": "An initial-state shift can have the wrong sign beside a defect: in our first 450 or so defects, r²SCAN's hole added 0.4 to 1.0 eV at a hydroxyl, and took 0.3 to 1.0 eV from a metal with trapped electrons, 0.2 ± 0.1 from a hydride's metal and 0.1 ± 0.2 from an O beside a vacancy. Beside a charged defect that was alone, with no free carriers, the shifts would be roughly 0.2 eV higher for each positive charge and lower for each negative one, which can be 100% of them, and that isn't added. The few drawn atoms leave the zero of the shifts with a hole unsure by about 0.04 eV, or 8% of a shift of 0.5 eV. In five defects' cells, a cutoff of 600 eV or four k-points moved r²SCAN's shifts by at most 0.01 eV, or 2% of their mean size. Between gases, such shifts were within about 5% of those of PySCF with all electrons, though each metal had only two or three gases. No larger cell was tried, and no second code has repeated a film.", "lab_check": "Against hydroxyls' measured O 1s shifts in eight crystalline hydroxides and oxyhydroxides, r²SCAN's were 14% (0.16 eV) off on average, mostly too small, which passes our bar of 25%. LAK's and HSE06's were 12% off. In amorphous InGaZnO₄, ZnGa₂O₄ and ZnAl₂O₄, seven separations of O 1s from a metal's line, less the same in that metal's own oxide, were 92% (0.23 eV) off in r²SCAN, which misses that bar, though the sources themselves scatter by 0.1 to 0.3 eV. The shifts of metal–metal bonds in GaSe and InSe had the right sign and were 33% too small, but are too few for a test. No shift at a vacancy or a hydride was checked.", "summary_of": "XPS shifts", "density_g/cm³": 5.48, "cells": 8, "the Ga 2p shift of a metal with a share of the trapped electrons at charge −1 (with two electrons trapped on metals), with the hole, in eV": {"values": 20, "how_many_of_those_are_of_a_form_that": {"is of a sort that in HSE06 is almost never as stable as charge +1, except in Ga-rich films with no In": 20, "leaves a lasting rearrangement of the film": 10, "lies over another that a wider search found at its site": 6}, "mean": {"r²SCAN": -0.45, "LAK": -0.47, "HSE06": -0.49}, "standard_deviation": {"r²SCAN": 0.27, "LAK": 0.28, "HSE06": 0.3}, "least": {"r²SCAN": -0.96, "LAK": -0.99, "HSE06": -1.04}, "most": {"r²SCAN": 0.05, "LAK": 0.05, "HSE06": 0.04}}, "the Ga 2p shift of the most changed metal within 4 Å at charge +1, with the hole, in eV": {"values": 15, "how_many_of_those_are_of_a_form_that": {"lies over another that a wider search found at its site": 3, "leaves a lasting rearrangement of the film": 2}, "mean": {"r²SCAN": 0.38, "LAK": 0.39}, "standard_deviation": {"r²SCAN": 0.23, "LAK": 0.24, "HSE06": 0.25}, "least": {"r²SCAN": -0.03, "LAK": -0.04, "HSE06": -0.04}, "most": {"r²SCAN": 0.72, "LAK": 0.81, "HSE06": 0.77}}, "the Ga 2p shift of the nearest metal to an H on metal at charge −1, with the hole, in eV": {"values": 12, "how_many_of_those_are_of_a_form_that": {"is of a sort that usually isn't the lowest at this charge": 12, "lies over another that a wider search found at its site": 1, "leaves a lasting rearrangement of the film": 3}, "mean": {"r²SCAN": -0.28, "LAK": -0.27, "HSE06": -0.3}, "standard_deviation": {"r²SCAN": 0.25, "LAK": 0.25, "HSE06": 0.27}, "least": {"r²SCAN": -0.72, "LAK": -0.74, "HSE06": -0.78}, "most": {"r²SCAN": 0.09, "LAK": 0.08, "HSE06": 0.07}, "mean_by_the_atom's_neighbours,_or_for_a_hydroxyl's_H_by_its_O's": {"3 O and 1 H (5 values)": {"r²SCAN": -0.27, "LAK": -0.28, "HSE06": -0.3}, "4 O and 1 H (6 values)": {"r²SCAN": -0.29, "LAK": -0.27, "HSE06": -0.3}}}, "the In 3d shift of a metal with a share of the trapped electrons at charge −1 (with two electrons trapped on metals), with the hole, in eV": {"values": 27, "how_many_of_those_are_of_a_form_that": {"leaves a lasting rearrangement of the film": 9, "is of a sort that in HSE06 is almost never as stable as charge +1, except in Ga-rich films with no In": 27, "is shallow in r²SCAN, and may ionise in a larger cell": 5, "lies over another that a wider search found at its site": 6}, "mean": {"r²SCAN": -0.44, "LAK": -0.43, "HSE06": -0.51}, "standard_deviation": {"r²SCAN": 0.3, "LAK": 0.3, "HSE06": 0.32}, "least": {"r²SCAN": -0.9, "LAK": -0.87, "HSE06": -1.05}, "most": {"r²SCAN": 0.1, "LAK": 0.13, "HSE06": 0.06}, "mean_by_the_atom's_neighbours,_or_for_a_hydroxyl's_H_by_its_O's": {"3 O (7 values)": {"LAK": -0.49, "HSE06": -0.59}, "4 O (13 values)": {"LAK": -0.4, "HSE06": -0.46}, "5 O (6 values)": {"r²SCAN": -0.42, "LAK": -0.4, "HSE06": -0.5}}}, "the In 3d shift of the most changed metal within 4 Å at charge +1, with the hole, in eV": {"values": 5, "how_many_of_those_are_of_a_form_that": {"leaves a lasting rearrangement of the film": 1}, "mean": {"r²SCAN": 0.2, "LAK": 0.22, "HSE06": 0.22}, "standard_deviation": {"r²SCAN": 0.22, "LAK": 0.21, "HSE06": 0.24}, "least": {"r²SCAN": -0.09, "LAK": -0.06, "HSE06": -0.1}, "most": {"LAK": 0.44, "HSE06": 0.45}}, "the In 3d shift of the nearest metal to an H on metal at charge −1, with the hole, in eV": {"values": 5, "how_many_of_those_are_of_a_form_that": {"is of a sort that usually isn't the lowest at this charge": 5, "leaves a lasting rearrangement of the film": 2}, "mean": {"r²SCAN": -0.12, "LAK": -0.1, "HSE06": -0.12}, "standard_deviation": {"r²SCAN": 0.31, "LAK": 0.32, "HSE06": 0.35}, "least": {"r²SCAN": -0.56, "LAK": -0.57, "HSE06": -0.6}, "most": {"r²SCAN": 0.19, "LAK": 0.21, "HSE06": 0.24}}, "the O 1s shift of a hydroxyl's O at charge +1, with the hole, in eV": {"values": 35, "how_many_of_those_are_of_a_form_that": {"lies over another that a wider search found at its site": 4, "leaves a lasting rearrangement of the film": 4}, "mean": {"r²SCAN": 1.43, "LAK": 1.56, "HSE06": 1.45}, "standard_deviation": {"r²SCAN": 0.43, "LAK": 0.44, "HSE06": 0.45}, "least": {"r²SCAN": 0.58, "LAK": 0.65, "HSE06": 0.53}, "most": {"r²SCAN": 2.3, "LAK": 2.43, "HSE06": 2.35}, "mean_by_the_atom's_neighbours,_or_for_a_hydroxyl's_H_by_its_O's": {"Ga2 (3 values)": {"r²SCAN": 1.82, "LAK": 1.97, "HSE06": 1.87}, "GaZn (5 values)": {"r²SCAN": 1.38, "LAK": 1.51, "HSE06": 1.4}, "GaZn2 (3 values)": {"r²SCAN": 1.81, "LAK": 1.91, "HSE06": 1.84}, "InGa (6 values)": {"r²SCAN": 1.38, "LAK": 1.52, "HSE06": 1.42}, "InGaZn (4 values)": {"r²SCAN": 1.6, "LAK": 1.72, "HSE06": 1.62}, "InZn (3 values)": {"r²SCAN": 0.85, "LAK": 0.99, "HSE06": 0.86}, "InZn2 (5 values)": {"r²SCAN": 1.38, "LAK": 1.51, "HSE06": 1.4}}}, "the O 1s shift of a hydroxyl's O at charge −1 (with two electrons trapped on metals), with the hole, in eV": {"values": 33, "how_many_of_those_are_of_a_form_that": {"is of a sort that in HSE06 is almost never as stable as charge +1, except in Ga-rich films with no In": 33, "leaves a lasting rearrangement of the film": 13, "is shallow in r²SCAN, and may ionise in a larger cell": 5, "lies over another that a wider search found at its site": 8}, "mean": {"r²SCAN": 0.87, "LAK": 0.99, "HSE06": 0.86}, "standard_deviation": {"r²SCAN": 0.48, "LAK": 0.49, "HSE06": 0.5}, "least": {"r²SCAN": -0.2, "LAK": -0.1, "HSE06": -0.25}, "most": {"r²SCAN": 1.88, "LAK": 2.01, "HSE06": 1.94}, "mean_by_the_atom's_neighbours,_or_for_a_hydroxyl's_H_by_its_O's": {"GaZn (8 values)": {"r²SCAN": 1.02, "LAK": 1.13, "HSE06": 1.01}, "InGaZn (7 values)": {"r²SCAN": 0.78, "LAK": 0.88, "HSE06": 0.75}, "InZn (4 values)": {"r²SCAN": 0.4, "HSE06": 0.36}}}, "the O 1s shift of the most changed O within 4 Å at charge −1, with the hole, in eV": {"values": 31, "how_many_of_those_are_of_a_form_that": {"is of a sort that usually isn't the lowest at this charge": 31, "relaxes to another structure in HSE06": 1, "leaves a lasting rearrangement of the film": 8, "lies over another that a wider search found at its site": 1}, "mean": {"r²SCAN": -0.32, "LAK": -0.33, "HSE06": -0.33}, "standard_deviation": {"r²SCAN": 0.43, "LAK": 0.44, "HSE06": 0.44}, "least": {"r²SCAN": -1.07, "LAK": -1.1, "HSE06": -1.14}, "most": {"r²SCAN": 0.32, "LAK": 0.32, "HSE06": 0.33}, "mean_by_the_atom's_neighbours,_or_for_a_hydroxyl's_H_by_its_O's": {"Ga2Zn (8 values)": {"r²SCAN": 0.02, "LAK": 0.02, "HSE06": 0.01}, "Ga2Zn2 (3 values)": {"r²SCAN": -0.06, "LAK": -0.08, "HSE06": -0.06}, "InGa2Zn (3 values)": {"r²SCAN": 0.0, "LAK": -0.01, "HSE06": 0.0}, "InGaZn (6 values)": {"r²SCAN": -0.73, "LAK": -0.74, "HSE06": -0.75}, "InGaZn2 (4 values)": {"r²SCAN": -0.48, "LAK": -0.5, "HSE06": -0.51}}}, "the Zn 2p shift of a metal with a share of the trapped electrons at charge −1 (with two electrons trapped on metals), with the hole, in eV": {"values": 6, "how_many_of_those_are_of_a_form_that": {"leaves a lasting rearrangement of the film": 3, "is of a sort that in HSE06 is almost never as stable as charge +1, except in Ga-rich films with no In": 6, "lies over another that a wider search found at its site": 1}, "mean": {"r²SCAN": -0.08, "LAK": -0.13, "HSE06": -0.15}, "standard_deviation": {"r²SCAN": 0.27, "LAK": 0.29, "HSE06": 0.28}, "least": {"LAK": -0.5}, "most": {"r²SCAN": 0.17, "LAK": 0.13, "HSE06": 0.11}}, "the Zn 2p shift of the most changed metal within 4 Å at charge +1, with the hole, in eV": {"values": 15, "how_many_of_those_are_of_a_form_that": {"lies over another that a wider search found at its site": 1, "leaves a lasting rearrangement of the film": 1}, "mean": {"r²SCAN": 0.36, "LAK": 0.36, "HSE06": 0.38}, "standard_deviation": {"r²SCAN": 0.28, "LAK": 0.3, "HSE06": 0.29}, "least": {"r²SCAN": -0.06, "LAK": -0.13, "HSE06": -0.04}, "most": {"r²SCAN": 0.88, "LAK": 0.84, "HSE06": 0.93}}, "the Zn 2p shift of the nearest metal to an H on metal at charge −1, with the hole, in eV": {"values": 14, "how_many_of_those_are_of_a_form_that": {"is of a sort that usually isn't the lowest at this charge": 14, "relaxes to another structure in HSE06": 1, "leaves a lasting rearrangement of the film": 3}, "mean": {"r²SCAN": -0.04, "LAK": -0.07, "HSE06": -0.06}, "standard_deviation": {"r²SCAN": 0.22, "LAK": 0.23, "HSE06": 0.23}, "least": {"r²SCAN": -0.42, "LAK": -0.47, "HSE06": -0.43}, "most": {"r²SCAN": 0.27, "LAK": 0.23, "HSE06": 0.29}, "mean_by_the_atom's_neighbours,_or_for_a_hydroxyl's_H_by_its_O's": {"3 O and 1 H (11 values)": {"r²SCAN": 0.02, "LAK": -0.02, "HSE06": 0.0}, "4 O and 1 H (3 values)": {"r²SCAN": -0.24, "LAK": -0.26, "HSE06": -0.28}}}, "the change from the perfect film in the mean initial-state shift of the O other than a hydroxyl's within 4 Å of the defect at charge +1, in eV": {"values": 35, "how_many_of_those_are_of_a_form_that": {"lies over another that a wider search found at its site": 4, "leaves a lasting rearrangement of the film": 4}, "mean": {"r²SCAN": 0.12}, "standard_deviation": {"r²SCAN": 0.07}, "least": {"r²SCAN": -0.08}, "most": {"r²SCAN": 0.26}}, "the change from the perfect film in the mean initial-state shift of the O other than a hydroxyl's within 4 Å of the defect at charge −1 (with two electrons trapped on metals), in eV": {"values": 33, "how_many_of_those_are_of_a_form_that": {"is of a sort that in HSE06 is almost never as stable as charge +1, except in Ga-rich films with no In": 33, "leaves a lasting rearrangement of the film": 13, "is shallow in r²SCAN, and may ionise in a larger cell": 5, "lies over another that a wider search found at its site": 8}, "mean": {"r²SCAN": -0.05}, "standard_deviation": {"r²SCAN": 0.09}, "least": {"r²SCAN": -0.24}}, "the change from the perfect film in the mean initial-state shift of the O within 4 Å of the defect at charge −1, in eV": {"values": 31, "how_many_of_those_are_of_a_form_that": {"is of a sort that usually isn't the lowest at this charge": 31, "relaxes to another structure in HSE06": 1, "leaves a lasting rearrangement of the film": 8, "lies over another that a wider search found at its site": 1}, "mean": {"r²SCAN": -0.12}, "standard_deviation": {"r²SCAN": 0.09}, "least": {"r²SCAN": -0.3}, "most": {"r²SCAN": 0.03}}, "the change from the perfect film in the number of the cell's O other than a hydroxyl's with an initial-state shift of over +0.8 eV at charge +1": {"values": 35, "how_many_of_those_are_of_a_form_that": {"lies over another that a wider search found at its site": 4, "leaves a lasting rearrangement of the film": 4}, "mean": {"r²SCAN": 0.51}, "standard_deviation": {"r²SCAN": 0.56}, "least": {"r²SCAN": 0.0}, "most": {"r²SCAN": 2.0}}, "the change from the perfect film in the number of the cell's O other than a hydroxyl's with an initial-state shift of over +0.8 eV at charge −1 (with two electrons trapped on metals)": {"values": 33, "how_many_of_those_are_of_a_form_that": {"is of a sort that in HSE06 is almost never as stable as charge +1, except in Ga-rich films with no In": 33, "leaves a lasting rearrangement of the film": 13, "is shallow in r²SCAN, and may ionise in a larger cell": 5, "lies over another that a wider search found at its site": 8}, "mean": {"r²SCAN": 0.03}, "standard_deviation": {"r²SCAN": 0.85}, "least": {"r²SCAN": -2.0}, "most": {"r²SCAN": 2.0}}, "the change from the perfect film in the number of the cell's O with an initial-state shift of over +0.8 eV at charge −1": {"values": 31, "how_many_of_those_are_of_a_form_that": {"is of a sort that usually isn't the lowest at this charge": 31, "relaxes to another structure in HSE06": 1, "leaves a lasting rearrangement of the film": 8, "lies over another that a wider search found at its site": 1}, "mean": {"r²SCAN": -0.03}, "standard_deviation": {"r²SCAN": 0.75}, "least": {"r²SCAN": -2.0}, "most": {"r²SCAN": 1.0}}}